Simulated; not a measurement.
{"formula": "MgMoO4·H2O", "space_group": "P-1", "property": "point defect", "of": {"defect": "F on O's site", "site": ["O", "2i", 0.1425, 0.6342, 0.8303]}, "method": {"name": "HSE06 supercell at one k-point, with the atoms held where r²SCAN left them after a search in PBEsol, and corrected for its size", "program": "VASP 6.6.1, with our DFT code for the band gap and the permittivities, and pydefect 0.10.1 for the correction"}, "notes": ["Only the nearest neighbours are listed, so longer bonds may be left out.", "In such a compound of Mo, HSE06's gap may be too wide as well as too narrow, and the levels' depths err with it.", "The remaining notes are on the crystal's structure and ground state.", "In a wide-gap oxide of Ti, V, Nb, Ta, Mo or W, the gap in r²SCAN is typically 0 to 15% below the measured edge of absorption, by our tests."], "values": {"host_band_gap_eV": 5.69, "stable_charges": [1, 0], "transition_levels": [{"charges": "+1/0", "above_valence_band_eV": 3.92, "below_conduction_band_eV": 1.77}]}, "structure": {"cell": {"a": 5.656, "b": 5.832, "c": 6.889, "alpha": 100.8, "beta": 95.12, "gamma": 106.34}, "sites": [["Mg", "2i", 0.1405, 0.2092, 0.1937], ["Mo", "2i", 0.2449, 0.3787, 0.7489], ["O", "2i", 0.1202, 0.1386, 0.8758], ["O", "2i", 0.1428, 0.2687, 0.4944], ["O", "2i", 0.1425, 0.6342, 0.8303], ["O", "2i", 0.4085, 0.0295, 0.2173], ["O", "2i", 0.4243, 0.5292, 0.2066], ["H", "2i", 0.3691, 0.8525, 0.1895], ["H", "2i", 0.424, 0.9057, 0.8126]], "relaxed_in": "r²SCAN", "starting_structure": "a measured one from the Crystallography Open Database"}, "ground_state": {"method": "r²SCAN", "program": "our DFT code", "energy_above_hull_meV_per_atom": 0, "magnetic_order": "none"}, "notes_on_the_results": {"notes": ["Charges from +1 to −1 were calculated, in a supercell of 90 atoms whose images lie 9.8 Å apart. There, at one mean-value k-point, away from Γ, VASP relaxed 13 defect structures with PBEsol, and then, with r²SCAN, the best at each charge that the defect held. A relaxation stops, often at its first step in the second functional, once it is predicted to gain under 4 meV more in the first or 8 meV in the second, and that gain is counted. One that runs out of steps may have up to 50 meV left. The size correction (after Kumagai and Oba) uses a static permittivity of 5.4 to 7.4 by axis. Of three sites it is on the one that is lowest at a charge of +1, by 0.07 and 0.07 eV in PBEsol. Its other charges were started only there, and on another site its levels may differ. Of the five sites that O has, only three were calculated.", "VASP then ran HSE06 on three of the defect's structures and on the perfect cell, with the atoms held. Those are the states that were stable in r²SCAN or might become so, and the hybrid hasn't tested any other charge. The valence-band top is the perfect cell's highest level, moved by r²SCAN's step from its k-point to the true top, and the gap of 5.7 eV is HSE06's by our DFT code.", "As the Fermi level rises through the gap, the defect's charge goes from +1 to 0. (+1/0) lies 3.92 eV above the valence-band top and 1.77 eV below the conduction-band bottom. No negative state was found to be stable in the gap (though the crossing (0/−1) lies only 0.03 eV inside the conduction band).", "Counting from the valence-band top, the study from r²SCAN's energies, in the same gap, has (+1/0) at 4.00 eV.", "At a charge of +1, it has 1 Mo at 1.89 Å and 1 Mg at 2.11 Å, where O had 1 Mo at 1.76 Å, 1 H at 1.94 Å and 1 Mg at 2.06 Å (of which 1 H is now 2.51 Å away), and one H atom has moved 0.8 Å off its site. At a charge of 0, with one unpaired electron and 87% of the atoms' spin on one Mo, it has 1 Mo at 1.97 Å and 1 Mg at 1.99 Å, where O had 1 Mo at 1.76 Å, 1 H at 1.94 Å and 1 Mg at 2.06 Å (of which 1 H is now 2.64 Å away), and lies 0.4 Å off the site, and one H atom has moved 0.7 Å off its site."], "on_the_method": {"known_error": "Twenty donors' levels were 0.13 eV from measured ones on average, but the eight deeper than 0.1 eV were 0.3 off and the worst 1.2."}}, "run_times": {"this_property": ["Our DFT code, r²SCAN single point (18 atoms, 48 k-points): 9 s on 4 vCPUs (AMD EPYC).", "Our DFT code, HSE06 single point with band energies (18 atoms, 30 k-points, bands at 4 k-points): 66 s on 16 vCPUs (AMD EPYC).", "Our DFT code, r²SCAN single point with band energies (18 atoms, 100 k-points, bands at 4 k-points): 9 s on 16 vCPUs (AMD EPYC).", "Our DFT code, r²SCAN DFPT Γ-point phonons, permittivity and Born charges with their ground state (18 atoms, 48 k-points, further k-points of its own for the field's response): 34 s on 16 vCPUs (AMD EPYC).", "pydefect, finite-size charge corrections, 14 runs: 2 to 3 s each on 4 vCPUs (AMD EPYC), summing to 31 s.", "Its runs, timed or not, include those on the perfect crystal, and the semilocal search for the defect's structures."]}}